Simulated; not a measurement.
{"formula": "Nb3V8Sn", "space_group": "P3m1", "property": "Bader charges", "method": {"name": "r²SCAN, with Bader's analysis of the density", "program": "our DFT code", "known_error": "In our tests on over 100 crystals, our DFT code's and VASP's mean charges of an element differed by 0.01 e in the median, and by about 0.3 e at most, in perchlorates, where our DFT code's match a calculation with all the electrons."}, "notes": ["Sites are numbered by element in the order of the structure's list, and are given only where an element's atoms differ by 0.05 e or more.", "A Bader charge is not an oxidation state: in a salt it's usually smaller, and in an alloy it also counts how the atoms share the space.", "Our own script averages the atoms' charges, and gives any maximum of the density on a bond between two like atoms of a non-metal or metalloid to those atoms.", "Electrons between the atoms, as in an electride, count as an atom's unless the density has a maximum there.", "The values leave out spin–orbit coupling."], "values": {"mean_charges_e": {"Nb": 0.4, "V": -0.06, "Sn": -0.7}, "charges_of_unlike_sites_e": {"Nb1": 0.31, "Nb2": 0.48, "Nb3": 0.41, "V1": -0.11, "V2": -0.07, "V3": -0.06, "V4": -0.05}, "mean_basin_volumes_Å3": {"Nb": 17.1, "V": 13.6, "Sn": 22.2}}, "structure": {"cell": {"a": 5.034, "c": 8.303}, "sites": [["Nb", "1a", 0, 0, 0], ["Nb", "1a", 0, 0, 0.3697], ["Nb", "1b", "1/3", "2/3", 0.4909], ["V", "1c", "2/3", "1/3", 0.4343], ["V", "1c", "2/3", "1/3", 0.9391], ["V", "3d", 0.4988, 0.5012, 0.1856], ["V", "3d", 0.8361, 0.1639, 0.6769], ["Sn", "1b", "1/3", "2/3", 0.8683]], "relaxed_in": "r²SCAN", "starting_structure": "a calculated one from the Alexandria database"}, "ground_state": {"method": "r²SCAN", "program": "our DFT code", "energy_above_hull_meV_per_atom": 53, "magnetic_order": "none"}, "run_times": {"this_property": ["Our DFT code, r²SCAN single point with Bader charges (12 atoms, 576 k-points): 66 s on 4 vCPUs (AMD EPYC)."]}}